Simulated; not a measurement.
{"formula": "ZnFe2(AsO4)2(OH)2", "space_group": "P2_1/c", "property": "electric field gradients and quadrupole couplings", "method": {"name": "r²SCAN+U (U = 2.5 eV on Fe)", "program": "dft", "known_error": "In our tests on 74 crystals, none a known magnet or with a U, 83 quadrupole couplings lay typically 10% from the measured ones, but small ones can be far off, and in four salts with nearly degenerate d orbitals Fe's Mössbauer splittings were mostly 1.6 to 3 times too large."}, "notes": ["The gradients are for atoms at rest. Vzz is the tensor's principal value of largest size. A coupling is the size of eQVzz/h, for the isotope's tabulated quadrupole moment Q (Stone, IAEA, INDC(NDS)-0833, 2021). A site's number counts its element's sites in the structure's order.", "The gradients are those of the magnetic state, whose order, uneven filling of the orbitals or slight distortion can give a site a gradient or an asymmetry that the structure's symmetry forbids. Where it makes a site's atoms differ, the largest is given. An NQR line leaves out the hyperfine field of that order, which would split it.", "Our tests had no ²H. Where water or a CH₃, NH₃ or NH₄ group turns, a measured coupling is an average, and can be far smaller.", "The remaining notes are on the crystal's structure and ground state.", "In our tests on oxides, the gap in r²SCAN with a U missed measured ones by 0.5 eV on average, and was about as often too wide as too narrow.", "r²SCAN+U can choose the wrong magnetic order, or give one to a crystal that really has none."], "values": {"sites": {"Zn": {"Vzz_1e21_V_per_m2": -4.14, "asymmetry": 0.5, "isotope": "67Zn", "quadrupole_coupling_size_MHz": 12.2, "highest_NQR_line_MHz": 3.5}, "Fe": {"Vzz_1e21_V_per_m2": 2.12, "asymmetry": 0.55}, "H": {"Vzz_1e21_V_per_m2": 3.59, "asymmetry": 0.06, "isotope": "2H", "quadrupole_coupling_size_MHz": 0.248, "highest_NQR_line_MHz": 0.189}, "As": {"Vzz_1e21_V_per_m2": -2.07, "asymmetry": 0.12, "Vzz_axis": "at 33° to its shortest bond (to O)", "isotope": "75As", "quadrupole_coupling_size_MHz": 15.5, "highest_NQR_line_MHz": 7.79}, "O1": {"Vzz_1e21_V_per_m2": 13.2, "asymmetry": 0.55, "isotope": "17O", "quadrupole_coupling_size_MHz": 8.18, "highest_NQR_line_MHz": 2.33}, "O2": {"Vzz_1e21_V_per_m2": 13.5, "asymmetry": 0.19, "isotope": "17O", "quadrupole_coupling_size_MHz": 8.33, "highest_NQR_line_MHz": 2.48}, "O3": {"Vzz_1e21_V_per_m2": 12.9, "asymmetry": 0.35, "isotope": "17O", "quadrupole_coupling_size_MHz": 8.0, "highest_NQR_line_MHz": 2.34}, "O4": {"Vzz_1e21_V_per_m2": 12.8, "asymmetry": 0.41, "isotope": "17O", "quadrupole_coupling_size_MHz": 7.94, "highest_NQR_line_MHz": 2.31}, "O5": {"Vzz_1e21_V_per_m2": 8.51, "asymmetry": 0.64, "isotope": "17O", "quadrupole_coupling_size_MHz": 5.27, "highest_NQR_line_MHz": 1.48}}}, "structure": {"cell": {"a": 6.67, "b": 7.648, "c": 9.798, "beta": 131.22}, "sites": [["Zn", "2a", 0, 0, 0], ["Fe", "4e", 0.4664, 0.1351, 0.738], ["H", "4e", 0.3834, 0.1227, 0.0417], ["As", "4e", 0.1064, 0.6244, 0.8652], ["O", "4e", 0.2062, 0.6158, 0.7453], ["O", "4e", 0.2123, 0.0561, 0.4925], ["O", "4e", 0.2293, 0.1346, 0.7893], ["O", "4e", 0.2236, 0.6911, 0.4917], ["O", "4e", 0.3868, 0.1167, 0.1431]], "relaxed_in": "r²SCAN+U (U = 2.5 eV on Fe)", "starting_structure": "a measured one from the Crystallography Open Database"}, "ground_state": {"method": "r²SCAN+U", "program": "dft", "energy_above_hull_meV_per_atom": 0, "magnetic_order": "antiferromagnetic"}, "notes_on_the_results": {"notes": ["Among the atoms of As, Vzz lies along 2 different directions.", "By Löwdin's projections, As's p orbital along the axis of Vzz holds 0.65 electrons, and the two across it 0.66 each on average. These counts move charge from anions to cations, so they compare only between sites with like neighbours, and to about 0.03 electron. In our tests an imbalance of under 0.2 electron followed the gradient poorly."]}, "run_times": {"this_property": ["r²SCAN+U single point with electric field gradients (68 atoms, 54 k-points, spin-polarised): 1.7 min on 16 vCPUs (AMD EPYC).", "r²SCAN+U single point (68 atoms, 54 k-points, spin-polarised): 2.6 min on 16 vCPUs (AMD EPYC).", "Together these used 69 vCPU-minutes."]}}